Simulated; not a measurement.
{"formula": "Rb5K3H8", "space_group": "R-3m", "property": "electric field gradients and quadrupole couplings", "method": {"name": "r²SCAN+rVV10", "program": "dft", "known_error": "In our tests on 74 crystals, 83 quadrupole couplings of various elements lay typically 10% from the measured ones, and within 25% four times in five, though small ones can be far off."}, "notes": ["The gradients are for atoms at rest. Vzz is the tensor's principal value of largest size. A coupling is the size of eQVzz/h, for the isotope's tabulated quadrupole moment Q (Stone, IAEA, INDC(NDS)-0833, 2021). A site's number counts its element's sites in the structure's order.", "Our tests had no ²H.", "The remaining notes are on the crystal's structure and ground state.", "The gap in r²SCAN+rVV10 is typically 20 to 30% too narrow, by our tests."], "caution": "Some of these results are doubtful; see the notes after them.", "values": {"sites": {"Rb1": {"Vzz_1e21_V_per_m2": 1.68, "asymmetry": 0.0, "isotope": "87Rb", "quadrupole_coupling_size_MHz": 5.42, "highest_NQR_line_MHz": 2.71}, "Rb2": {"Vzz_1e21_V_per_m2": -1.82, "asymmetry": 0.0, "isotope": "87Rb", "quadrupole_coupling_size_MHz": 5.86, "highest_NQR_line_MHz": 2.93}, "Rb3": {"Vzz_1e21_V_per_m2": -1.28, "asymmetry": 0.88, "isotope": "87Rb", "quadrupole_coupling_size_MHz": 4.12, "highest_NQR_line_MHz": 2.31}, "K": {"Vzz_1e21_V_per_m2": -0.43, "asymmetry": 0.96, "Vzz_axis": "at 45° to the line to its nearest atom, an H", "isotope": "39K", "quadrupole_coupling_size_MHz": 0.634, "highest_NQR_line_MHz": 0.362}, "H1": {"Vzz_1e21_V_per_m2": 0.0}, "H2": {"Vzz_1e21_V_per_m2": 0.011, "asymmetry": 0.02, "isotope": "2H", "quadrupole_coupling_size_MHz": 0.0007, "highest_NQR_line_MHz": 0.0006}}}, "structure": {"cell": {"a": 8.235, "c": 20.221}, "sites": [["Rb", "3a", 0, 0, 0], ["Rb", "3b", 0, 0, 0.5], ["Rb", "9d", 0.5, 0, 0.5], ["K", "9e", 0.5, 0, 0], ["H", "6c", 0, 0, 0.2541], ["H", "18h", 0.1638, 0.8362, 0.5862]], "relaxed_in": "r²SCAN+rVV10", "starting_structure": "a calculated one from the Alexandria database"}, "ground_state": {"method": "r²SCAN+rVV10", "program": "dft", "energy_above_hull_meV_per_atom": 5, "magnetic_order": "none"}, "notes_on_the_results": {"notes": ["At H1, Vzz is under 0.005 in size, and is counted as zero.", "Where the asymmetry is near 1, Vzz's sign and axis say little."]}, "run_times": {"this_property": ["r²SCAN+rVV10 single point with electric field gradients (16 atoms, 5×5×5 k-mesh): 18 s on 4 vCPUs (Intel Xeon)."]}}